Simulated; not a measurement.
{"formula": "Hf2(CN2)N2", "space_group": "P-3m1", "property": "point defect", "of": {"defect": "Ta on Hf's site"}, "method": {"name": "r²SCAN supercell at one k-point, searched from several starting structures in PBEsol, corrected for its size, and set against HSE06's band edges", "program": "VASP 6.6.1, with our DFT code for the band edges and the permittivity, and pydefect 0.10.1 for the correction", "known_error": "Twenty donors' levels were 0.15 eV from measured ones on average, but the seven deeper than 0.1 eV were 0.4 off and the worst 1.4; formation energies were 0.5 eV off for Schottky and Frenkel pairs, nearly all in halides, and a like calculation of neutral oxygen vacancies was 0.8 eV off."}, "notes": ["Charges from +1 to −3 were calculated, in a supercell of 63 atoms whose images lie 10.1 Å apart. There, at one mean-value k-point, away from Γ, VASP relaxed 20 defect structures with PBEsol, and then, with r²SCAN, the best at each charge that the defect held. A relaxation stops, often at its first step in the second functional, once it is predicted to gain under 4 meV more in the first or 8 meV in the second, and that gain is counted. One that runs out of steps may have up to 50 meV left. The size correction (after Kumagai and Oba) uses a static permittivity of 16.9 to 18.3 by axis.", "Each charge's spin was chosen at a k-point that splits degenerate levels, and in PBEsol unless another came close there, so a higher one may be the true one. Only the nearest neighbours are listed, so longer bonds may be left out.", "Spin–orbit coupling is left out, though it is strong in the 5d shell of Ta, so any level or spin that involves that shell is less sure.", "The remaining notes are on the crystal's structure and ground state.", "The gap in r²SCAN is typically 20 to 30% too narrow, by our tests."], "caution": "Some of these results are doubtful; see the notes after them.", "values": {"stable_charges": null, "transition_levels": null}, "structure": {"cell": {"a": 3.515, "c": 8.04}, "sites": [["Hf", "2d", "1/3", "2/3", 0.3358], ["C", "1a", 0, 0, 0], ["N", "2c", 0, 0, 0.1524], ["N", "2d", "1/3", "2/3", 0.6057]], "relaxed_in": "r²SCAN", "starting_structure": "a calculated one, made by putting other elements into a structure from the Materials Project or the Crystallography Open Database and relaxing it with the learned potential PET-OMat"}, "ground_state": {"method": "r²SCAN", "program": "our DFT code", "energy_above_hull_meV_per_atom": 0, "magnetic_order": "none"}, "notes_on_the_results": {"notes": ["The band edges are HSE06's, by our DFT code, 3.5 eV apart. Aligned by the mean electrostatic potential, HSE06's valence-band top lies 0.42 eV below r²SCAN's, and its conduction-band bottom 0.32 eV above r²SCAN's, whose gap is 2.81 eV with the supercell's settings. These values leave out spin–orbit coupling, which hardly changes the ground state's gap. Unless it is said below, a deep level stays put while those edges move, so its depth changes by that edge's shift.", "The defect's levels aren't settled, since at a charge of −3 the whole cell rearranged. Started from the same rearrangement, the perfect supercell gains nothing that matters in PBEsol, so the rearrangement is the defect's own, and reaches too far for this cell.", "The study goes on without counting those runs of the defect, so none of the numbers below is settled. As the Fermi level rises through the gap, the defect's charge goes from +1 to 0, then −1. (+1/0) lies 3.23 eV above the valence-band top and 0.31 eV below the conduction-band bottom. (0/−1) lies 3.36 eV above the valence-band top and 0.18 eV below the conduction-band bottom. A missing state could only deepen the donor level.", "At a charge of +1, it has 7 N at 1.99 to 2.53 Å, where Hf had 7 N at 2.08 to 2.51 Å. At a charge of 0, with one unpaired electron and 45% of the atoms' spin on one Ta, it has 7 N at 2.01 to 2.63 Å, where Hf had 7 N at 2.08 to 2.51 Å. At a charge of −1, it has 6 N at 2.00 to 2.55 Å, where Hf had 7 N at 2.08 to 2.51 Å (of which 1 N is now 3.01 Å away), and lies 0.3 Å off the site.", "Formation energy, not settled: 0.65 eV with the Fermi level in mid-gap (−1.12 eV at the valence-band top and 1.93 eV at the conduction-band bottom), with chemical potentials, counted from the elements at 0 K, of −3.01 eV for Ta and −4.06 eV for Hf, in equilibrium with elemental C, solid Hf₃N₄ from the Materials Project and solid Ta₃N₅ from the Materials Project. By these energies the crystal can't form from N₂ at 1000 K and 1 bar (−1.03 eV for N), so the growth that needs the least of that gas is taken, whether or not it is the best. Where the energy is below zero, the defect would form until it had moved the Fermi level.", "At a charge of 0 the defect can capture a hole from the valence-band top, which frees 3.23 eV. Its luminescence isn't settled, since its levels aren't, so these numbers are only for information. The atoms then move, by 1.9 amu^½ Å in mass-weighted distance, and give 0.51 eV to phonons, so the emission peaks at 2.73 eV. Of that relaxation, 0.21 eV is the correction for the cell's size, mostly for the ions' polarisation beyond it. The motion and its forces are only those within the cell. By the forces that set off that motion, the phonons' mean energy is 73 meV, and so the Huang–Rhys factor is 6.9. That makes the band 0.45 eV wide at half its height in the cold, and 0.48 eV at 300 K. The two states' parabolas cross 3.7 eV up, which is the classical barrier to capture without light. Any error in HSE06's gap passes into these energies.", "At a charge of −3 at least one starting structure didn't settle, or rearranged the whole cell, and is left out. Where Ta has a partly filled d or f shell, its levels are less sure, since r²SCAN misplaces such a shell.", "These further numbers aren't settled. Another state at a charge of −3 isn't counted, since the whole cell rearranged. If it is counted, then by r²SCAN's own states, at +1, 0, −1, −2 and −3, the uncounted state at a charge of −3 misses being stable by 0.25 eV."]}, "run_times": {"this_property": ["Our DFT code, r²SCAN single point (7 atoms, 144 k-points): 6 s on 4 vCPUs (AMD EPYC).", "Our DFT code, HSE06 single point with band energies (7 atoms, 144 k-points, bands at 1 k-point): 23 s on 16 vCPUs (AMD EPYC).", "Our DFT code, r²SCAN single point with band energies (7 atoms, 243 k-points, bands at 4 k-points): 6 s on 4 vCPUs (AMD EPYC).", "Our DFT code, r²SCAN DFPT Γ-point phonons, permittivity and Born charges with their ground state (7 atoms, 144 k-points, further k-points of its own for the field's response): 16 s on 16 vCPUs (AMD EPYC).", "pydefect, finite-size charge corrections, 32 runs: 2 to 5 s each on 4 vCPUs, summing to 88 s.", "Its runs, timed or not, include those on the perfect crystal, and any on an element, but not those behind its hull of competing phases."]}}